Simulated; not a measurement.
{"material": "amorphous Sc₂Zr₂O₇ on monolayer WSe₂", "family": "amorphous insulators on monolayer channels", "design": {"channel": "WSe2", "host": "Sc", "guest": "Zr", "share": 0.5, "nitrogen": 0}, "what": "one periodic stack of amorphous Sc₂Zr₂O₇ and monolayer WSe₂, with two interfaces", "formula": "Sc22W12Zr22H8O81Se24", "method": "A stack is periodic, with one perfect trigonal prismatic sheet of 12 formula units between the two faces of a film of the insulator. The film was melted and quenched alone by the learned potential PET-MAD, with every mass set to 25 u, and four hydrogens on each face, which extra anions balance (two H₂O in an oxide). Restraints kept it within 21 Å, the anions apart, and each hydrogen on an anion near its face. That potential, with D3's dispersion, laid the sheet on the film and set the stack's height. Then r²SCAN+rVV10 relaxed its atoms for up to about eight steps at Γ, and r²SCAN at one other k-point lined up the sheet and the film's middle by the potentials at their atoms. The insulator's edges are medians over 6 cells of the glass alone, which PET-MAD quenched and r²SCAN relaxed. They are from PBE0 with 1/ε∞ of exact exchange, in one snapshot of PET-MAD's zero-point and 300 K vibrations. The sheet is cut from the 2H crystal, as r²SCAN+rVV10 relaxes that. Its edges are the free sheet's in HSE06, each moved as spin–orbit coupling moves r²SCAN's. The code is our DFT code, but for the crystal, the spin–orbit shifts and the glass's ε∞, which are VASP's.", "check_against_measurements": {"summary": "This method failed its check, against 20 barriers for holes by photoemission on MoS₂ and WS₂ of one or more layers. A change of insulator was 1.31 eV off (root mean square), where 0.5 was allowed and predicting no change gives 1.28. The values were 1.0 eV off, and the worst, one each of TiO₂ and ZnO, 2.5 eV. Three changes of channel on silica were 0.95 eV off, against 0.57. Six conduction edges by internal photoemission were from 0.4 eV too low to 1.4 eV too high. These figures are from before hydrogen was tethered to the anions in the melt. The channel's gap, which the barrier for electrons subtracts, is unchecked, as are the density, the permittivity and the bonds.", "properties": {}}, "caveats": ["The barriers rest on the dipoles of the film's faces, which the potential and the assumed amount of hydrogen set, and the standard errors leave that out. The potential feels no long-range field, and nothing keeps a film unpolarised. So a stack's barriers are for the film's middle, between faces whose own can differ by 2 eV. An insulator that is grown on a sheet may meet it quite differently, and its screening of the sheet's gap isn't included.", "A stack has a gap if r²SCAN gives it over 0.3 eV at its one k-point. The others are averaged in, and the mean is unsound if they are the majority.", "By our own rule, a cell is partly crystallised if its cations' strongest Bragg peak is over half a perfect crystal's. Glassy ones have 0.15 to 0.4 of it, and some lie between.", "The hybrid's gaps of these glasses can miss those of real films by about 2 eV either way. Silica's is 9.9 eV against a measured 8.9 (Afanas'ev and Stesmans, 2000).", "The quick quench leaves defects in some films, such as molecules of water, or silicon with under four anions."], "this_stack": {"electron_barrier_ev": 1.839, "hole_barrier_ev": 2.195, "r2scan_gap_at_one_k_point_ev": 2.275}, "mean_of_all_stacks": {"electron_barrier_ev": 1.65, "hole_barrier_ev": 2.384, "percent_with_a_gap": 100.0}, "partly_crystallised": false, "strongest_bragg_peak_of_the_cations": 0.255, "closest_pair_across_without_hydrogen": {"atoms": "Se–O", "angstrom": 2.93}, "hydrogens_on_no_anion": 0, "oxygens_with_two_or_more_hydrogens": 0, "quench_ps": 13.8, "structure_from_learned_potential": {"lattice_angstrom": [[11.424, 0.0, 0.0], [-5.712, 9.894, 0.0], [0.0, 0.0, 23.324]], "sites_fractional": [["W", 0.1837, 0.7001, 0.0728], ["Se", 0.8494, 0.366, 0.0018], ["Se", 0.8498, 0.3674, 0.1454], ["W", 0.3494, 0.0338, 0.0738], ["Se", 0.0158, 0.7006, 0.002], ["Se", 0.0147, 0.6979, 0.142], ["W", 0.1818, 0.2014, 0.0746], ["Se", 0.8482, 0.8678, 0.0025], ["Se", 0.8507, 0.8679, 0.1457], ["W", 0.3493, 0.5376, 0.0738], ["Se", 0.0161, 0.1998, 0.0029], ["Se", 0.0157, 0.2016, 0.1456], ["W", 0.5158, 0.8677, 0.0744], ["Se", 0.1826, 0.5335, 0.0017], ["Se", 0.1818, 0.5347, 0.1451], ["W", 0.517, 0.3698, 0.0748], ["Se", 0.1833, 0.0354, 0.0026], ["Se", 0.183, 0.0339, 0.1446], ["W", 0.6825, 0.7021, 0.0747], ["Se", 0.3492, 0.3685, 0.0036], ["Se", 0.349, 0.3722, 0.1443], ["W", 0.8495, 0.0345, 0.0745], ["Se", 0.5167, 0.7025, 0.0029], ["Se", 0.5161, 0.7019, 0.1462], ["W", 0.6847, 0.2012, 0.0739], ["Se", 0.3506, 0.8686, 0.0022], ["Se", 0.3476, 0.8667, 0.145], ["W", 0.8481, 0.5315, 0.0731], ["Se", 0.5167, 0.2027, 0.004], ["Se", 0.5177, 0.2007, 0.1442], ["W", 0.0157, 0.868, 0.0733], ["Se", 0.6828, 0.5361, 0.0036], ["Se", 0.6843, 0.535, 0.1455], ["W", 0.016, 0.3674, 0.0737], ["Se", 0.6827, 0.0337, 0.0029], ["Se", 0.6829, 0.0344, 0.1457], ["O", 0.9523, 0.6277, 0.7774], ["Sc", 0.0596, 0.1875, 0.3272], ["Sc", 0.6778, 0.549, 0.3573], ["Zr", 0.3915, 0.5671, 0.5806], ["O", 0.2283, 0.0292, 0.4532], ["Zr", 0.5665, 0.7323, 0.312], ["O", 0.3381, 0.8223, 0.7289], ["O", 0.9663, 0.5811, 0.5407], ["O", 0.963, 0.4286, 0.4601], ["O", 0.4689, 0.0971, 0.7582], ["Zr", 0.3861, 0.3973, 0.297], ["O", 0.0385, 0.2466, 0.7591], ["O", 0.2513, 0.2036, 0.3479], ["O", 0.4635, 0.0497, 0.4264], ["O", 0.0052, 0.4649, 0.6208], ["O", 0.7389, 0.1505, 0.5595], ["O", 0.2176, 0.8465, 0.5591], ["O", 0.7952, 0.937, 0.5837], ["Zr", 0.5229, 0.2336, 0.8261], ["O", 0.9764, 0.9066, 0.6793], ["O", 0.7316, 0.3911, 0.6041], ["O", 0.1974, 0.1739, 0.7117], ["Zr", 0.0428, 0.702, 0.3427], ["O", 0.0934, 0.9086, 0.3539], ["Zr", 0.0128, 0.918, 0.4357], ["O", 0.0457, 0.7288, 0.4304], ["Sc", 0.2177, 0.0417, 0.2847], ["O", 0.4982, 0.8693, 0.282], ["O", 0.0012, 0.5011, 0.3283], ["Sc", 0.2771, 0.1882, 0.5101], ["O", 0.3342, 0.7756, 0.4323], ["Zr", 0.4516, 0.6908, 0.4433], ["Sc", 0.7477, 0.0531, 0.6301], ["O", 0.2758, 0.0119, 0.6532], ["O", 0.8375, 0.9636, 0.473], ["O", 0.4924, 0.3585, 0.6476], ["Sc", 0.37, 0.6452, 0.7051], ["O", 0.2895, 0.5208, 0.4107], ["O", 0.3719, 0.5852, 0.2948], ["O", 0.8772, 0.3439, 0.7261], ["O", 0.3264, 0.1977, 0.8053], ["Zr", 0.2725, 0.049, 0.7385], ["O", 0.5591, 0.4051, 0.8814], ["O", 0.1252, 0.8767, 0.765], ["O", 0.1264, 0.2059, 0.4761], ["O", 0.5359, 0.7836, 0.7522], ["Sc", 0.6954, 0.8492, 0.8065], ["O", 0.7057, 0.3322, 0.4983], ["O", 0.5683, 0.6385, 0.3891], ["Sc", 0.287, 0.2754, 0.6358], ["O", 0.6617, 0.0163, 0.8153], ["O", 0.8328, 0.7339, 0.4498], ["Sc", 0.876, 0.341, 0.3839], ["O", 0.3634, 0.2379, 0.2458], ["Sc", 0.0522, 0.376, 0.6827], ["O", 0.056, 0.3318, 0.3847], ["O", 0.9599, 0.168, 0.6386], ["Sc", 0.7743, 0.9997, 0.3935], ["O", 0.7537, 0.882, 0.3048], ["O", 0.6961, 0.6779, 0.7698], ["O", 0.4938, 0.0944, 0.8837], ["O", 0.0058, 0.289, 0.5377], ["O", 0.7877, 0.4683, 0.3941], ["Zr", 0.4026, 0.9784, 0.602], ["O", 0.4122, 0.4894, 0.7511], ["Zr", 0.5759, 0.3673, 0.5545], ["O", 0.0951, 0.8324, 0.2608], ["O", 0.5117, 0.3596, 0.3494], ["Zr", 0.1893, 0.5162, 0.3346], ["Zr", 0.7701, 0.7768, 0.5294], ["O", 0.8956, 0.9307, 0.7836], ["O", 0.5441, 0.6933, 0.5193], ["O", 0.1551, 0.1228, 0.5847], ["Sc", 0.2996, 0.8972, 0.4771], ["Sc", 0.1374, 0.7034, 0.7329], ["Sc", 0.9258, 0.8816, 0.3001], ["O", 0.3758, 0.045, 0.3248], ["O", 0.5976, 0.4147, 0.7723], ["O", 0.3333, 0.695, 0.6219], ["Sc", 0.9701, 0.0692, 0.7119], ["O", 0.4511, 0.1507, 0.5583], ["Zr", 0.9744, 0.0986, 0.5472], ["Zr", 0.9087, 0.7762, 0.7461], ["O", 0.1738, 0.5478, 0.7292], ["Zr", 0.6179, 0.1271, 0.4896], ["O", 0.2513, 0.4273, 0.6456], ["Zr", 0.5817, 0.5207, 0.6979], ["O", 0.4517, 0.2849, 0.4666], ["O", 0.1846, 0.3596, 0.2861], ["O", 0.5526, 0.9977, 0.6543], ["O", 0.8575, 0.6826, 0.3207], ["O", 0.9532, 0.0095, 0.375], ["O", 0.6929, 0.5544, 0.521], ["Zr", 0.8363, 0.2015, 0.7915], ["Zr", 0.3983, 0.1809, 0.3924], ["Sc", 0.8732, 0.3572, 0.5528], ["O", 0.935, 0.2384, 0.8658], ["O", 0.5802, 0.5637, 0.2831], ["Sc", 0.1532, 0.6409, 0.5837], ["Zr", 0.5374, 0.5421, 0.8281], ["Sc", 0.2399, 0.3106, 0.7808], ["O", 0.2327, 0.7227, 0.329], ["O", 0.0717, 0.7181, 0.6529], ["O", 0.6048, 0.7105, 0.8678], ["Zr", 0.1208, 0.3876, 0.4688], ["O", 0.4725, 0.9426, 0.5262], ["O", 0.5258, 0.6302, 0.6486], ["Sc", 0.8795, 0.5786, 0.6207], ["Sc", 0.0718, 0.8908, 0.6064], ["O", 0.869, 0.7367, 0.5907], ["Sc", 0.4073, 0.8959, 0.3554], ["O", 0.7263, 0.293, 0.8161], ["O", 0.7702, 0.0495, 0.719], ["O", 0.8535, 0.1658, 0.325], ["O", 0.0052, 0.9265, 0.5254], ["O", 0.0543, 0.0604, 0.2655], ["O", 0.7498, 0.1506, 0.4279], ["O", 0.2472, 0.5568, 0.5224], ["Zr", 0.5378, 0.9591, 0.7414], ["Sc", 0.7974, 0.4497, 0.7576], ["O", 0.5653, 0.8568, 0.3869], ["O", 0.7845, 0.5833, 0.694], ["Zr", 0.8596, 0.5665, 0.4695], ["O", 0.3262, 0.4355, 0.8531], ["O", 0.3808, 0.3813, 0.5561], ["H", 0.0863, 0.7894, 0.2242], ["H", 0.7994, 0.1238, 0.2915], ["H", 0.4359, 0.8404, 0.2503], ["H", 0.4437, 0.2437, 0.2293], ["H", 0.3044, 0.4069, 0.8925], ["H", 0.5473, 0.0506, 0.88], ["H", 0.8989, 0.2556, 0.9], ["H", 0.5723, 0.4148, 0.9224]]}, "structure_after_r2scan": {"lattice_angstrom": [[11.424, 0.0, 0.0], [-5.712, 9.894, 0.0], [0.0, 0.0, 23.324]], "sites_fractional": [["W", 0.2093, 0.7191, 0.0699], ["Se", 0.8744, 0.3843, 0.9991], ["Se", 0.8752, 0.3869, 0.143], ["W", 0.3743, 0.0528, 0.0714], ["Se", 0.0407, 0.7187, 0.9986], ["Se", 0.0401, 0.7166, 0.1389], ["W", 0.2072, 0.2189, 0.0727], ["Se", 0.8734, 0.8867, 0.9995], ["Se", 0.8766, 0.8862, 0.1431], ["W", 0.3745, 0.5562, 0.0717], ["Se", 0.042, 0.2189, 0.0006], ["Se", 0.041, 0.2203, 0.1441], ["W", 0.5419, 0.8874, 0.0721], ["Se", 0.208, 0.5522, 0.9988], ["Se", 0.2073, 0.5542, 0.1433], ["W", 0.5425, 0.3888, 0.0726], ["Se", 0.2092, 0.0548, 0.9994], ["Se", 0.2063, 0.05, 0.1427], ["W", 0.7084, 0.7202, 0.072], ["Se", 0.3733, 0.387, 0.0018], ["Se", 0.3744, 0.3906, 0.1429], ["W", 0.8749, 0.053, 0.0722], ["Se", 0.5421, 0.7215, 0.0004], ["Se", 0.5419, 0.7208, 0.144], ["W", 0.7093, 0.2195, 0.0718], ["Se", 0.3765, 0.8878, 0.9994], ["Se", 0.373, 0.8853, 0.1428], ["W", 0.8721, 0.5503, 0.0701], ["Se", 0.5423, 0.2213, 0.0013], ["Se", 0.5424, 0.2198, 0.1429], ["W", 0.0412, 0.8868, 0.07], ["Se", 0.707, 0.5544, 0.9998], ["Se", 0.7099, 0.5542, 0.1439], ["W", 0.0419, 0.3866, 0.0714], ["Se", 0.7085, 0.0529, 0.0001], ["Se", 0.7088, 0.0533, 0.1441], ["O", 0.947, 0.6291, 0.7812], ["Sc", 0.0502, 0.1803, 0.3275], ["Sc", 0.6733, 0.5406, 0.3542], ["Zr", 0.3888, 0.5641, 0.5787], ["O", 0.2224, 0.0244, 0.4553], ["Zr", 0.5682, 0.7315, 0.3065], ["O", 0.3203, 0.8665, 0.7377], ["O", 0.9616, 0.5765, 0.5431], ["O", 0.9614, 0.4316, 0.4603], ["O", 0.4862, 0.1184, 0.755], ["Zr", 0.3799, 0.3917, 0.2978], ["O", 0.0324, 0.241, 0.7588], ["O", 0.2393, 0.1938, 0.3492], ["O", 0.4539, 0.0411, 0.4255], ["O", 0.9974, 0.4581, 0.6226], ["O", 0.722, 0.1462, 0.5611], ["O", 0.2095, 0.8376, 0.5596], ["O", 0.7871, 0.9315, 0.5845], ["Zr", 0.5204, 0.2283, 0.8286], ["O", 0.9629, 0.8998, 0.6785], ["O", 0.7261, 0.3897, 0.6073], ["O", 0.19, 0.1628, 0.7129], ["Zr", 0.0433, 0.7036, 0.3448], ["O", 0.0896, 0.9086, 0.3556], ["Zr", 0.0069, 0.9188, 0.4356], ["O", 0.0532, 0.7312, 0.433], ["Sc", 0.2115, 0.0388, 0.2853], ["O", 0.5004, 0.8712, 0.2807], ["O", 0.0004, 0.5019, 0.3309], ["Sc", 0.2731, 0.1847, 0.5118], ["O", 0.3453, 0.7741, 0.4309], ["Zr", 0.4586, 0.686, 0.4389], ["Sc", 0.7365, 0.0472, 0.6299], ["O", 0.2684, 0.011, 0.6515], ["O", 0.839, 0.9686, 0.4755], ["O", 0.4849, 0.3462, 0.6498], ["Sc", 0.3612, 0.6154, 0.7035], ["O", 0.2871, 0.5147, 0.4124], ["O", 0.3702, 0.5837, 0.2972], ["O", 0.8759, 0.3443, 0.7304], ["O", 0.3214, 0.1842, 0.8064], ["Zr", 0.2747, 0.0362, 0.7391], ["O", 0.5431, 0.3941, 0.8841], ["O", 0.1058, 0.8788, 0.7657], ["O", 0.1228, 0.2012, 0.4769], ["O", 0.5048, 0.7743, 0.7513], ["Sc", 0.674, 0.8372, 0.8045], ["O", 0.7049, 0.3382, 0.5011], ["O", 0.5757, 0.639, 0.3857], ["Sc", 0.2808, 0.2685, 0.6391], ["O", 0.6493, 0.008, 0.8146], ["O", 0.8348, 0.7343, 0.4519], ["Sc", 0.8705, 0.3411, 0.3857], ["O", 0.3578, 0.2337, 0.245], ["Sc", 0.047, 0.3745, 0.6859], ["O", 0.0484, 0.3253, 0.3862], ["O", 0.9511, 0.1632, 0.6384], ["Sc", 0.7702, 0.0097, 0.4025], ["O", 0.7428, 0.8464, 0.2729], ["O", 0.6758, 0.6702, 0.7676], ["O", 0.4814, 0.0788, 0.8825], ["O", 0.9904, 0.2787, 0.5357], ["O", 0.7832, 0.4657, 0.3958], ["Zr", 0.3946, 0.9739, 0.6013], ["O", 0.4024, 0.4713, 0.7507], ["Zr", 0.5723, 0.3679, 0.557], ["O", 0.0875, 0.8298, 0.2619], ["O", 0.5017, 0.3513, 0.3511], ["Zr", 0.1865, 0.5136, 0.3363], ["Zr", 0.7712, 0.774, 0.5319], ["O", 0.8744, 0.9241, 0.7815], ["O", 0.5372, 0.6878, 0.5175], ["O", 0.151, 0.1204, 0.5856], ["Sc", 0.2823, 0.8791, 0.475], ["Sc", 0.1313, 0.7079, 0.7377], ["Sc", 0.9172, 0.8723, 0.2961], ["O", 0.3719, 0.0425, 0.3241], ["O", 0.5979, 0.414, 0.7771], ["O", 0.3309, 0.6874, 0.624], ["Sc", 0.9625, 0.0641, 0.7113], ["O", 0.453, 0.1512, 0.5594], ["Zr", 0.9697, 0.095, 0.5495], ["Zr", 0.8976, 0.774, 0.7465], ["O", 0.1728, 0.5556, 0.7292], ["Zr", 0.5989, 0.1293, 0.492], ["O", 0.2451, 0.4222, 0.6495], ["Zr", 0.5781, 0.5085, 0.6994], ["O", 0.4496, 0.2757, 0.468], ["O", 0.1787, 0.3561, 0.2884], ["O", 0.5391, 0.983, 0.6536], ["O", 0.8561, 0.678, 0.3221], ["O", 0.926, 0.989, 0.3711], ["O", 0.6895, 0.555, 0.5229], ["Zr", 0.828, 0.1936, 0.7925], ["Zr", 0.3872, 0.1716, 0.3933], ["Sc", 0.8638, 0.3511, 0.5542], ["O", 0.9301, 0.2187, 0.8656], ["O", 0.5701, 0.5491, 0.2814], ["Sc", 0.1488, 0.634, 0.5864], ["Zr", 0.5244, 0.5308, 0.8287], ["Sc", 0.2296, 0.2911, 0.7824], ["O", 0.2319, 0.7237, 0.3305], ["O", 0.0692, 0.7152, 0.6559], ["O", 0.5895, 0.7002, 0.8667], ["Zr", 0.1136, 0.382, 0.4696], ["O", 0.4601, 0.9391, 0.5252], ["O", 0.5203, 0.6139, 0.648], ["Sc", 0.8781, 0.5737, 0.6242], ["Sc", 0.0679, 0.8871, 0.6075], ["O", 0.8665, 0.7311, 0.593], ["Sc", 0.4096, 0.896, 0.354], ["O", 0.7265, 0.2905, 0.8217], ["O", 0.7598, 0.0508, 0.7184], ["O", 0.8425, 0.1586, 0.3281], ["O", 0.9986, 0.9218, 0.527], ["O", 0.0499, 0.0583, 0.2656], ["O", 0.7406, 0.1577, 0.4324], ["O", 0.2326, 0.5444, 0.5269], ["Zr", 0.527, 0.9601, 0.7411], ["Sc", 0.7965, 0.4483, 0.7639], ["O", 0.5778, 0.8591, 0.3821], ["O", 0.7814, 0.5774, 0.6973], ["Zr", 0.8567, 0.5634, 0.4716], ["O", 0.3138, 0.4257, 0.8523], ["O", 0.3766, 0.3775, 0.5579], ["H", 0.0824, 0.7862, 0.2257], ["H", 0.7856, 0.1151, 0.2952], ["H", 0.4466, 0.8543, 0.2465], ["H", 0.4425, 0.2365, 0.2375], ["H", 0.2816, 0.4133, 0.8912], ["H", 0.533, 0.0328, 0.8787], ["H", 0.8877, 0.2226, 0.9006], ["H", 0.5044, 0.3786, 0.9221]]}, "definitions": "The barrier for holes is the channel's valence edge less the insulator's, and that for electrons is the insulator's conduction edge less the channel's. By our own rule, the glass's valence edge passes over one filled level for every 20 anions, which in oxides usually puts it 0.2 to 0.7 eV under the highest, and with nitrogen can put it further. Its conduction edge passes over up to as many empty levels that are spread over fewer than ten atoms.", "run_times": ["r²SCAN and HSE06 on the channel in our DFT code, 2 runs (3 to 12 atoms): 24 to 45 s each on 16 vCPUs (AMD EPYC, Intel Xeon).", "melt, quench and vibrations of the glass with PET-MAD, 6 runs (99 atoms): 992 to 1,340 s each on 4 vCPUs (Intel Xeon).", "r²SCAN relaxation of the glass in our DFT code, 6 runs (99 atoms): 78 to 622 s each on 16 vCPUs (AMD EPYC, Intel Xeon).", "levels of the glass in our DFT code, once with HSE06 and twice with dielectric-dependent PBE0, 6 runs (99 atoms): 232 to 508 s each on 16 vCPUs (AMD EPYC, Intel Xeon).", "melt and quench of the film with PET-MAD, 16 runs (133 atoms): 1,274 to 2,651 s each on 4 vCPUs (AMD EPYC, Intel Xeon).", "relaxation of the sheet on the film with PET-MAD and D3, 16 runs (169 atoms): 392 to 756 s each on 4 vCPUs (AMD EPYC, Intel Xeon).", "r²SCAN+rVV10 relaxation of the stack in our DFT code, 16 runs (169 atoms): 79 to 287 s each on 16 vCPUs (AMD EPYC, Intel Xeon)."]}